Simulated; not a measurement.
{"formula": "SrAs2O6", "space_group": "C2/c", "property": "Bader charges", "method": {"name": "r²SCAN, with Bader's analysis of the density", "program": "our DFT code", "known_error": "In our tests on over 100 crystals, our DFT code's and VASP's mean charges of an element differed by 0.01 e in the median, and by about 0.3 e at most, in perchlorates, where our DFT code's match a calculation with all the electrons."}, "notes": ["Sites are numbered by element in the order of the structure's list, and are given only where an element's atoms differ by 0.05 e or more.", "A Bader charge is not an oxidation state: in a salt it's usually smaller, and in an alloy it also counts how the atoms share the space.", "Our own script averages the atoms' charges, and gives any maximum of the density on a bond between two like atoms of a non-metal or metalloid to those atoms.", "The remaining notes are on the crystal's structure and ground state.", "The gap in r²SCAN is typically 20 to 30% too narrow, by our tests."], "structure": {"cell": {"a": 7.177, "b": 17.461, "c": 4.956, "beta": 131.12}, "sites": [["Sr", "4e", 0, 0.1477, 0.25], ["As", "4e", 0, 0.5346, 0.25], ["As", "4e", 0, 0.6906, 0.25], ["O", "8f", 0.1582, 0.2668, 0.6578], ["O", "8f", 0.1889, 0.4677, 0.621], ["O", "8f", 0.1931, 0.3829, 0.0587]], "relaxed_in": "r²SCAN", "starting_structure": "a guess, made by putting other elements into another crystal's structure, and relaxing or resizing it with learned potentials"}, "values": {"mean_charges_e": {"Sr": 1.72, "As": 2.82, "O": -1.23}, "charges_of_unlike_sites_e": {"As1": 2.85, "As2": 2.79}, "mean_basin_volumes_Å3": {"Sr": 17.5, "As": 6.6, "O": 14.4}}, "ground_state": {"method": "r²SCAN", "program": "our DFT code", "energy_above_hull_meV_per_atom": 40, "magnetic_order": "none"}, "notes_on_the_results": {"notes": ["The remaining notes are on the crystal's structure and ground state.", "The crystal lies 40 meV per atom above another structure of this formula, one from the Materials Project in space group P6_3/mcm."]}, "run_times": {"this_property": ["Our DFT code, r²SCAN single point with Bader charges (18 atoms, 189 k-points): 8 s on 16 vCPUs (AMD EPYC)."]}}